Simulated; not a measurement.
{"formula": "C7H17NaO10", "space_group": "P2_1", "property": "electric field gradients and quadrupole couplings", "method": {"name": "r²SCAN+rVV10", "program": "dft", "known_error": "In our tests on 74 crystals, 83 quadrupole couplings of various elements lay typically 10% from the measured ones, and within 25% four times in five, though small ones can be far off."}, "notes": ["The gradients are for atoms at rest. Vzz is the tensor's principal value of largest size. A coupling is the size of eQVzz/h, for the isotope's tabulated quadrupole moment Q (Stone, IAEA, INDC(NDS)-0833, 2021). A site's number counts its element's sites in the structure's order.", "Our tests had no ²H. Where water or a CH₃, NH₃ or NH₄ group turns, a measured coupling is an average, and can be far smaller.", "The remaining notes are on the crystal's structure and ground state.", "The gap in r²SCAN+rVV10 is typically 20 to 30% too narrow, by our tests."], "caution": "Some of these results are doubtful; see the notes after them.", "structure": {"cell": {"a": 6.05, "b": 9.078, "c": 10.442, "beta": 102.52}, "sites": [["Na", "2a", 0.0054, -0.0004, 0.3027], ["H", "2a", -0.0027, 0.8662, 0.7686], ["H", "2a", 0.0356, 0.1528, 0.0923], ["H", "2a", 0.0231, 0.1801, 0.7868], ["H", "2a", 0.0957, 0.3184, 0.4662], ["H", "2a", 0.1996, 0.4725, 0.1224], ["H", "2a", 0.2379, 0.2202, 0.7343], ["H", "2a", 0.2307, 0.7208, 0.5411], ["H", "2a", 0.2377, 0.0411, 0.9372], ["H", "2a", 0.2476, 0.3079, 0.9417], ["H", "2a", 0.3074, 0.5587, 0.2499], ["H", "2a", 0.3624, 0.9246, 0.7765], ["H", "2a", 0.3873, 0.9513, 0.0796], ["H", "2a", 0.3863, 0.2216, 0.271], ["H", "2a", 0.432, 0.7999, 0.3734], ["H", "2a", 0.4169, 0.6766, 0.9709], ["H", "2a", 0.4735, 0.5064, 0.6859], ["H", "2a", 0.4251, 0.3939, 0.424], ["C", "2a", 0.2314, 0.8325, 0.5817], ["C", "2a", 0.2912, 0.0501, 0.0439], ["C", "2a", 0.2936, 0.8198, 0.733], ["C", "2a", 0.3644, 0.0863, 0.5463], ["C", "2a", 0.4025, 0.923, 0.526], ["C", "2a", 0.4399, 0.1861, 0.0781], ["C", "2a", 0.4693, 0.6988, 0.7736], ["O", "2a", 0.0154, 0.8977, 0.5353], ["O", "2a", 0.0988, 0.0541, 0.1017], ["O", "2a", 0.0985, 0.7807, 0.7803], ["O", "2a", 0.1242, 0.2618, 0.7775], ["O", "2a", 0.1615, 0.5254, 0.1962], ["O", "2a", 0.2465, 0.1578, 0.455], ["O", "2a", 0.3116, 0.3164, 0.0365], ["O", "2a", 0.3665, 0.5634, 0.725], ["O", "2a", 0.3696, 0.8977, 0.3884], ["O", "2a", 0.4558, 0.1396, 0.6586]], "relaxed_in": "r²SCAN+rVV10", "starting_structure": "a measured one from the Crystallography Open Database"}, "values": {"sites": {"Na": {"Vzz_1e21_V_per_m2": -0.6, "asymmetry": 0.69, "Vzz_axis": "at 17° to its shortest bond (to O)", "isotope": "23Na", "quadrupole_coupling_size_MHz": 1.52, "highest_NQR_line_MHz": 0.819}, "H1": {"Vzz_1e21_V_per_m2": 3.39, "asymmetry": 0.16, "isotope": "2H", "quadrupole_coupling_size_MHz": 0.234, "highest_NQR_line_MHz": 0.185}, "H2": {"Vzz_1e21_V_per_m2": 3.95, "asymmetry": 0.13, "isotope": "2H", "quadrupole_coupling_size_MHz": 0.273, "highest_NQR_line_MHz": 0.214}, "H3": {"Vzz_1e21_V_per_m2": 3.47, "asymmetry": 0.11, "isotope": "2H", "quadrupole_coupling_size_MHz": 0.24, "highest_NQR_line_MHz": 0.186}, "H4": {"Vzz_1e21_V_per_m2": 3.26, "asymmetry": 0.17, "isotope": "2H", "quadrupole_coupling_size_MHz": 0.225, "highest_NQR_line_MHz": 0.178}, "H5": {"Vzz_1e21_V_per_m2": 3.65, "asymmetry": 0.12, "isotope": "2H", "quadrupole_coupling_size_MHz": 0.252, "highest_NQR_line_MHz": 0.197}, "H6": {"Vzz_1e21_V_per_m2": 3.6, "asymmetry": 0.12, "isotope": "2H", "quadrupole_coupling_size_MHz": 0.249, "highest_NQR_line_MHz": 0.194}, "H7": {"Vzz_1e21_V_per_m2": 2.55, "asymmetry": 0.05, "isotope": "2H", "quadrupole_coupling_size_MHz": 0.176, "highest_NQR_line_MHz": 0.134}, "H8": {"Vzz_1e21_V_per_m2": 2.7, "asymmetry": 0.06, "isotope": "2H", "quadrupole_coupling_size_MHz": 0.187, "highest_NQR_line_MHz": 0.143}, "H9": {"Vzz_1e21_V_per_m2": 3.18, "asymmetry": 0.15, "isotope": "2H", "quadrupole_coupling_size_MHz": 0.22, "highest_NQR_line_MHz": 0.173}, "H10": {"Vzz_1e21_V_per_m2": 3.2, "asymmetry": 0.12, "isotope": "2H", "quadrupole_coupling_size_MHz": 0.221, "highest_NQR_line_MHz": 0.172}, "H11": {"Vzz_1e21_V_per_m2": 2.6, "asymmetry": 0.07, "isotope": "2H", "quadrupole_coupling_size_MHz": 0.18, "highest_NQR_line_MHz": 0.138}, "H12": {"Vzz_1e21_V_per_m2": 2.74, "asymmetry": 0.08, "isotope": "2H", "quadrupole_coupling_size_MHz": 0.19, "highest_NQR_line_MHz": 0.146}, "H13": {"Vzz_1e21_V_per_m2": 2.56, "asymmetry": 0.04, "isotope": "2H", "quadrupole_coupling_size_MHz": 0.177, "highest_NQR_line_MHz": 0.134}, "H14": {"Vzz_1e21_V_per_m2": 2.98, "asymmetry": 0.18, "isotope": "2H", "quadrupole_coupling_size_MHz": 0.206, "highest_NQR_line_MHz": 0.163}, "H15": {"Vzz_1e21_V_per_m2": 2.58, "asymmetry": 0.05, "isotope": "2H", "quadrupole_coupling_size_MHz": 0.178, "highest_NQR_line_MHz": 0.136}, "H16": {"Vzz_1e21_V_per_m2": 3.16, "asymmetry": 0.16, "isotope": "2H", "quadrupole_coupling_size_MHz": 0.218, "highest_NQR_line_MHz": 0.173}, "H17": {"Vzz_1e21_V_per_m2": 2.62, "asymmetry": 0.07, "isotope": "2H", "quadrupole_coupling_size_MHz": 0.181, "highest_NQR_line_MHz": 0.139}, "C1": {"Vzz_1e21_V_per_m2": 3.16, "asymmetry": 0.31}, "C2": {"Vzz_1e21_V_per_m2": 3.92, "asymmetry": 0.21}, "C3": {"Vzz_1e21_V_per_m2": 3.46, "asymmetry": 0.24}, "C4": {"Vzz_1e21_V_per_m2": 4.04, "asymmetry": 0.38}, "C5": {"Vzz_1e21_V_per_m2": 3.71, "asymmetry": 0.21}, "C6": {"Vzz_1e21_V_per_m2": 3.63, "asymmetry": 0.11}, "C7": {"Vzz_1e21_V_per_m2": 3.55, "asymmetry": 0.29}, "O1": {"Vzz_1e21_V_per_m2": -15.8, "asymmetry": 0.99, "isotope": "17O", "quadrupole_coupling_size_MHz": 9.8, "highest_NQR_line_MHz": 2.6}, "O2": {"Vzz_1e21_V_per_m2": -16.9, "asymmetry": 0.87, "isotope": "17O", "quadrupole_coupling_size_MHz": 10.5, "highest_NQR_line_MHz": 2.83}, "O3": {"Vzz_1e21_V_per_m2": -16.4, "asymmetry": 0.92, "isotope": "17O", "quadrupole_coupling_size_MHz": 10.2, "highest_NQR_line_MHz": 2.73}, "O4": {"Vzz_1e21_V_per_m2": -13.2, "asymmetry": 0.85, "isotope": "17O", "quadrupole_coupling_size_MHz": 8.16, "highest_NQR_line_MHz": 2.21}, "O5": {"Vzz_1e21_V_per_m2": -12.6, "asymmetry": 0.84, "isotope": "17O", "quadrupole_coupling_size_MHz": 7.8, "highest_NQR_line_MHz": 2.12}, "O6": {"Vzz_1e21_V_per_m2": -13.1, "asymmetry": 0.37, "isotope": "17O", "quadrupole_coupling_size_MHz": 8.11, "highest_NQR_line_MHz": 2.37}, "O7": {"Vzz_1e21_V_per_m2": -16.0, "asymmetry": 0.94, "isotope": "17O", "quadrupole_coupling_size_MHz": 9.92, "highest_NQR_line_MHz": 2.65}, "O8": {"Vzz_1e21_V_per_m2": 15.9, "asymmetry": 0.99, "isotope": "17O", "quadrupole_coupling_size_MHz": 9.82, "highest_NQR_line_MHz": 2.6}, "O9": {"Vzz_1e21_V_per_m2": 15.5, "asymmetry": 0.97, "isotope": "17O", "quadrupole_coupling_size_MHz": 9.59, "highest_NQR_line_MHz": 2.55}, "O10": {"Vzz_1e21_V_per_m2": -11.7, "asymmetry": 0.74, "isotope": "17O", "quadrupole_coupling_size_MHz": 7.25, "highest_NQR_line_MHz": 2.0}}}, "ground_state": {"method": "r²SCAN+rVV10", "program": "dft", "energy_above_hull_meV_per_atom": 147, "magnetic_order": "none"}, "notes_on_the_results": {"notes": ["Where the asymmetry is near 1, Vzz's sign and axis say little.", "The remaining notes are on the crystal's structure and ground state.", "Its volume ends 6% smaller than in the measured structure from which it began. The calculation leaves out thermal and zero-point expansion."]}, "run_times": {"this_property": ["r²SCAN+rVV10 single point with electric field gradients (70 atoms, 72 k-points): 35 s on 16 vCPUs (AMD EPYC)."]}}